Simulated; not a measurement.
{"formula": "MnRhP", "space_group": "P-62m", "property": "vacancy", "of": {"defect": "P vacancy", "site": ["P", "1a", 0, 0, 0], "charge": 0}, "method": {"name": "r²SCAN supercell, relaxed in a fixed cell", "program": "dft", "known_error": "In 25 pure metals the vacancy's energy was 0.3 eV from the measured one on average and up to 1.1 eV off; no alloy or metallic compound was checked, and of magnetic compounds only two oxides, whose O vacancies were 0.3 and 0.9 eV too high."}, "notes": ["It is in an antiferromagnetic supercell of 108 atoms that repeats every 10.8 Å.", "In the compound the chemical potential of P is at most its element's, and wherever it is lower, the vacancy costs less by as much.", "An element's sites are numbered in the order in which the structure lists them.", "The remaining notes are on the crystal's structure and ground state.", "A real form can lie above another if it is made at high pressure or temperature. DFT can also misrank two forms, as r²SCAN puts rutile above anatase, and hcp Co above bcc.", "r²SCAN can give a metal moments that are too large, or that the real one lacks, and can choose the wrong order.", "r²SCAN's large moments on Mn made several metals' volumes over 5% too large in our tests."], "caution": "The crystal's structure or ground state is in some doubt; see the notes after the results.", "structure": {"cell": {"a": 6.233, "c": 3.594}, "sites": [["Mn", "3f", 0.4075, 0, 0], ["Rh", "3g", 0.7392, 0, 0.5], ["P", "1a", 0, 0, 0], ["P", "2d", "1/3", "2/3", 0.5]], "relaxed_in": "r²SCAN", "starting_structure": "a calculated one from the Materials Project"}, "values": {"formation_energy_with_its_atom_put_in_its_element_eV": 1.96, "the_same_with_no_atom_moved_eV": 2.32, "element_as": "black P (space group Cmce; measured enthalpies usually start from red P or else from white P, which lies higher)", "change_of_net_moment_muB": 1.0}, "ground_state": {"method": "r²SCAN", "program": "dft", "energy_above_hull_meV_per_atom": 7, "magnetic_order": "antiferromagnetic"}, "notes_on_the_results": {"notes": ["Of the sites that DFT relaxed, the cheapest is P1.", "Relaxing moves the nearest atoms: 6 Rh by 0.05 Å outwards; 3 Mn by 0.24 Å inwards.", "A learned potential (PET-OMat) gave DFT its first guesses, and found no other low minimum by pushing the atoms around this vacancy. Also relaxed: P2, 0.38 eV higher (its largest move is Rh's 0.14 Å); another P2, 0.43 eV higher (its largest move is Mn's 0.13 Å). That comparison is only on the relaxation's coarser k-points.", "The remaining notes are on the crystal's structure and ground state.", "The crystal lies 7 meV per atom above another structure of this formula, one built by analogy with a form of MnCoP, in space group Pnma.", "In its magnetic order, a distortion shifts atoms by up to 0.02 Å, which is averaged out in the structure that is given."]}, "run_times": {"this_property": ["The learned potential PET-OMat, relaxations of a supercell with a vacancy (107 atoms, 3 defect positions): 61 s on 16 vCPUs (Intel Xeon).", "r²SCAN relaxation in a fixed cell, 4 runs (18 k-points, spin-polarised): from 4.9 min (107 atoms, 6 steps) to 6.5 min (108 atoms, 5 steps) on 16 vCPUs (Intel Xeon), summing to 23 min.", "r²SCAN single point, 6 runs (spin-polarised): from 55 s (36 atoms, 54 k-points) to 8.0 min (107 atoms, 108 k-points) on 16 vCPUs (Intel Xeon), summing to 20 min.", "Together these used 12 vCPU-hours.", "Its runs, timed or not, include those on the perfect crystal, but not any shared ones behind its element's energy."]}}